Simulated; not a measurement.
{"formula": "CsFe2S3", "space_group": "Cmcm", "property": "magnetocrystalline anisotropy and orbital moments", "method": {"name": "r²SCAN with spin–orbit coupling, by second variation with a local stand-in for r²SCAN's exchange–correlation kernel in the spins' response", "program": "dft", "known_error": "On insulators with first-row d³ or high-spin d⁵ ions in our tests, it missed the measured anisotropy by up to 0.35 meV per magnetic atom."}, "notes": ["Orbital moments are means over a site's atoms, within atomic spheres, in second variation, and positive where parallel to the atom's spin.", "The finest k-mesh has 144 points, with 314 empty bands and a smearing of 0.05 eV.", "The anisotropy is for 0 K, and includes the dipolar energy. We haven't tested the orbital moments against measurements.", "The remaining notes are on the crystal's structure and ground state.", "Without a U, the gap in r²SCAN+rVV10 of a compound with moments on an open d shell can be several times too narrow.", "r²SCAN+rVV10 can choose the wrong magnetic order, or give one to a crystal that really has none."], "structure": {"cell": {"a": 9.443, "b": 11.457, "c": 5.501}, "sites": [["Cs", "4c", 0, 0.1656, 0.25], ["Fe", "8e", 0.3594, 0, 0], ["S", "4c", 0, 0.614, 0.25], ["S", "8g", 0.2325, 0.8918, 0.25]], "relaxed_in": "r²SCAN+rVV10", "starting_structure": "a measured one from the Crystallography Open Database"}, "values": {"anisotropy_constant_MJ_per_m3": 0.096, "anisotropy_energy_meV_per_magnetic_atom": 0.044, "easy_axis": "[0.04 1 0]", "direction_is_clear_of_the_known_error": false, "orbital_moments_μB": {"spins along [0.04 1 0]": {"Fe": 0.033}, "spins along [1 −0.02 0]": {"Fe": 0.032}}}, "ground_state": {"method": "r²SCAN+rVV10", "program": "dft", "energy_above_hull_meV_per_atom": 0, "magnetic_order": "antiferromagnetic"}, "notes_on_the_results": {"notes": ["In the calculated order, spins are parallel out to 2.65 Å, and opposed in all of the Fe–Fe pairs at 2.75 Å and in all at 3.82 Å. The real crystal's pattern can be another.", "Spin–orbit coupling is added to the collinear state by second variation. In r²SCAN the spin moments within atomic spheres are Fe ±3.08 μB. Without spin–orbit coupling, and on a rough k-mesh, the gap is about 1.4 eV.", "The easiest direction comes out as [0.04 1 0]. Spins along [1 −0.02 0] cost 0.044 meV per magnetic atom more, and along c, the hardest, 0.045. The barrier between the first two is K = 0.096 MJ/m³. K is less than semilocal functionals usually miss by in an insulator, so which direction is easier isn't settled. The order has less symmetry than the crystal, and this is for the domain whose spins are reversed by the shortest step along [1 −1 0] and kept by that along [110].", "In meV per magnetic atom, the energy along [1 −0.02 0] less that along [0.04 1 0] is made of +0.080 from spin–orbit coupling in second variation and −0.036 from the dipolar fields of every atom's moment, an anion's too (without a sample's shape). Half the change in each element's spin–orbit energy is Cs −0.012, Fe +0.100, S −0.009. That splits what two elements cause together equally between them, and would add up to the first part if second order were exact."]}, "run_times": {"this_property": ["r²SCAN single point with force-theorem magnetic anisotropy, 2 runs (24 atoms, 18 k-points, spin-polarised): 68 s and 5.0 min (144-point k-mesh for the non-self-consistent bands) on 16 vCPUs (AMD EPYC).", "pymatgen, Ewald sums of magnetic dipoles: 1 s on 4 vCPUs (AMD EPYC).", "Together these used 98 vCPU-minutes."]}}